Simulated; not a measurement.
{"formula": "NiWO(PO4)2", "space_group": "Pnma", "property": "orbital make-up of the electronic states", "method": {"name": "r²SCAN+U (U = 2.4 eV on Ni and 3 eV on W), with Löwdin's projections of the states", "program": "our DFT code", "known_error": "In our tests on eleven compounds of Cr to Ni, VASP's U, which acts on other orbitals than our DFT code's, gave the d states 1 to 9 points more of the valence edge, in one made the lowest empty state another band's, and moved the d states' centre up by up to 0.4 eV and the anion's p down by up to 0.6 in the five where those were compared, while another choice of orbitals often changes a share by 10 to 60% of itself."}, "notes": ["Our DFT code projects the states on free atoms' orbitals, made orthogonal by Löwdin's method, and our own script averages over energy, so counts and shares are approximate.", "A shell's centre is the mean energy of the middle 80% of its filled states, over all its element's atoms, and its marks are the means around their 10% and 90% points. Its count includes its share of the bonds, so a formally empty shell has one too.", "What a shell has below the lowest energy that is counted, as in the 2s bands of N, O and F, is left out, so its count can be short.", "Energies are from the valence-band top, and states are counted down to −12 eV. A shell may have gaps between its marks, so its centre is a mean and needn't be a level. Weight in a distant band can pull a mark far out, and the centre too.", "The U lowers the filled states of the shell that it acts on and raises the empty ones, so these figures depend on its size.", "The shares of the highest filled and the lowest empty state are means over any states that are degenerate with them. Those within 0.3 eV can differ, since a flatter band nearby can outweigh that state.", "The rest of the states lies in shells that aren't named, such as most elements' outer s, or in no orbital, as between the atoms. Most metals' empty p shells aren't projected on, so their neighbours' counts and shares take in part of that weight.", "These states are calculated without spin–orbit coupling, which would split W 5d.", "The remaining notes are on the crystal's structure and ground state.", "In our tests on oxides of divalent Mn or Ni, the gap in r²SCAN with a U was mostly too narrow, by up to 1.8 eV.", "r²SCAN+U can choose the wrong magnetic order, or give one to a crystal that really has none."], "caution": "The crystal's structure or ground state is in some doubt; see the notes after the results.", "values": {"filled_shells": {"Ni 3d": {"electrons_per_atom": 8.2, "centre_eV": -2.67, "lower_mark_eV": -5.4, "upper_mark_eV": -1.0}, "W 5d": {"electrons_per_atom": 3.0, "centre_eV": -5.62, "lower_mark_eV": -8.9, "upper_mark_eV": -2.7}, "P 3p": {"electrons_per_atom": 1.0, "centre_eV": -5.93, "lower_mark_eV": -8.3, "upper_mark_eV": -2.7}, "O 2p": {"electrons_per_atom": 5.0, "centre_eV": -3.81, "lower_mark_eV": -7.5, "upper_mark_eV": -1.2}}, "shares_within_0.3_eV_of_the_valence_band_top_percent": {"O 2p": 75, "Ni 3d": 21, "W 5d": 2, "P 3p": 1, "the rest": 2}, "shares_within_0.3_eV_of_the_conduction_band_bottom_percent": {"W 5d": 63, "O 2p": 25, "Ni 3d": 5, "P 3p": 3, "the rest": 4}, "shares_of_the_highest_filled_state_percent": {"O 2p": 76, "Ni 3d": 19, "W 5d": 2, "P 3p": 1, "the rest": 2}, "shares_of_the_lowest_empty_state_percent": {"W 5d": 66, "O 2p": 25, "P 3p": 4, "the rest": 5}, "other_spins_edge_below_the_valence_band_top_eV": 0.18, "other_spins_edge_above_the_conduction_band_bottom_eV": 0.04, "top_and_bottom_have_opposite_spins": false}, "structure": {"cell": {"a": 13.904, "b": 6.336, "c": 7.818}, "sites": [["Ni", "4a", 0, 0, 0], ["W", "4c", 0.1273, 0.25, 0.356], ["P", "4c", 0.3203, 0.25, 0.3826], ["P", "4c", 0.4415, 0.25, 0.8432], ["O", "4c", 0.0255, 0.25, 0.5301], ["O", "4c", 0.0605, 0.25, 0.1633], ["O", "4c", 0.236, 0.25, 0.5207], ["O", "4c", 0.2446, 0.25, 0.2253], ["O", "4c", 0.4741, 0.25, 0.6597], ["O", "8d", 0.1211, 0.5549, 0.3795], ["O", "8d", 0.1237, 0.5482, 0.883]], "relaxed_in": "r²SCAN+U (U = 2.4 eV on Ni and 3 eV on W)", "starting_structure": "a calculated one from the Materials Project"}, "ground_state": {"method": "r²SCAN+U", "program": "our DFT code", "energy_above_hull_meV_per_atom": 59, "magnetic_order": "ferromagnetic", "kind_of_order_is_decided_in_this_method": false}, "notes_on_the_results": {"notes": ["The remaining notes are on the crystal's structure and ground state.", "The magnetic order is undecided, since the lowest states are too close to rank with confidence."]}, "run_times": {"this_property": ["Our DFT code, r²SCAN+U single point with density of states (52 atoms, 48 k-points, 252-point k-mesh for the density of states, spin-polarised): 8.4 min on 16 vCPUs (Intel Xeon)."]}}